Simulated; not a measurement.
{"conductor": "NiAl (CsCl type)", "boundary": "Σ5 (310)[001] symmetric tilt boundary", "disorientation_deg": 36.9, "guest": "S in place of Al", "series": ["The resistance that guests add to the Σ5 (310)[001] symmetric tilt boundary of NiAl (CsCl type)", "The resistance that S adds to conductors' grain boundaries"], "method": "Landauer transmission at zero bias between two semi-infinite perfect crystals, from plane-wave PAW DFT in our DFT code, in r²SCAN, PBEsol and LAK (the meta-GGA of Lebeda, Aschebrock and Kümmel), all on one structure. The junction's potential comes from a slab of 110 atoms, with about 15 Å or more of each crystal, k-points that span 38 Å or more, a Gaussian smearing of 0.1 eV and no search for lower electronic states. Each crystal's potential comes from a bulk run of its own. The plane waves fade out smoothly around 480 eV in r²SCAN, 360 eV in PBEsol and 570 eV in LAK. The conductance per area, G, is averaged over the electrons' energies at 300 K, with the atoms at rest, and is summed over 752 inequivalent k-points in r²SCAN, which the program refined. With G₁ and G₂ the perfect crystals' ballistic conductances, the specific resistance is 1/G − (1/G₁ + 1/G₂)/2, a formula that takes the arriving electrons' directions to be randomised. 1 fΩ m² is 10⁻¹⁵ Ω m². Those sizes and methods are of the cell with 3.86 guests per nm². The clean boundary has the same cutoffs, in its own repeat.", "structure_found_by": "The clean boundary is flat, ordered and at 0 K. 664 trials on interatomic potentials, ranked by the learned potential PET-MAD, proposed its forms, at the crystal's own composition. r²SCAN relaxed the best in a periodic bicrystal, whose boundaries are about 13 Å apart, and this is the lowest that ended soundly, or the simplest that ties with it. It was then set between two perfect crystals at r²SCAN's lattice, which were held at the offset of that bicrystal's grains, and r²SCAN relaxed the 19 Å between them again, in a slab with about 7 Å or more of each. At 1.29 guests per nm², a learned potential proposed the guest's sites, r²SCAN relaxed 4 of them, and the lowest sound one was taken. Each denser cell starts from that site in a smaller repeat, with no new search, so it needn't be the lowest form at its coverage, and whether it would form wasn't calculated. Every cell was relaxed as a bicrystal with guests at one of its two boundaries, whose grains could part and slide, and then between perfect crystals as the clean one was. The guests are an ordered array, and not a random one. The dilute guest had no moment over 0.1 μB, so no cell has spin.", "tests": "On 15 ordered grain boundaries in 11 conductors, 25 Å of each crystal in the slab changed the resistance by at most 0.5%. Relaxing a region about 10 Å thicker around each of those boundaries changed its resistance by at most 2%. As a second code, SIESTA with TBtrans repeated 200 of our smaller ordered boundaries in PBEsol, on the same structures and by the same formula. Of those, 95 had a guest, and 183 were drawn at random. It gave no result on 2 more. Our DFT code's whole resistance differed from SIESTA's by a median 1.3%, and by at most 20%. In seven null tests, in which the guest was the host's own atom in a shaken supercell, the resistance came within 1.5% of the clean boundary's, and our margin for a real change is twice that. Without the refined run, what the guests add in the main method moved by a median 0.2% of the clean boundary's resistance, and by at most 3%, in 51 cells of 19 cases. A null test at copper's coherent twin was then 3.6% off, so without that run the margin is 7% at a boundary that reflects under a tenth.", "lab_check": "We found no usable measurement of what a known amount of an impurity adds to a boundary's resistance. On elemental metals' clean boundaries this method missed its lab check, as in earlier studies, since real polycrystals resisted up to several times as much.", "the_dilute_site": {"about": "In r²SCAN, PBEsol and RPBE, on r²SCAN's structures, scaled to each method's lattice, at a fixed length and at 0 K. A negative energy favours the boundary over the guest's lowest such site in the bulk. In 20 tests, twice the area moved such an energy by about 0.04 eV on average (3 to 6% of the mean size), and by 0.2 eV at most. The lab check above isn't of these energies.", "sort": "in place of Al", "distance_from_the_boundary's_plane_A": 1.41, "segregation_energy_eV": {"r²SCAN": -1.66, "PBEsol": -1.47, "RPBE": -1.41}}, "by_coverage": [{"guests_per_nm2": 1.29, "guests'_spacing_along_their_rows_and_between_those_A": [8.6, 9.0], "doubts": ["Some of these results are doubtful; see the notes after them."], "results": {"r²SCAN": {"specific_resistance_fOhm_m2": 0.823, "conductance_per_fOhm_m2": 0.5488, "perfect_crystal's_ballistic_conductance_per_fOhm_m2": 1.0, "percent_of_channels_reflected": 45.2, "program's_estimate_of_the_k_sum's_error_in_the_conductance_percent": 1.0}, "PBEsol": {"specific_resistance_fOhm_m2": 0.793, "conductance_per_fOhm_m2": 0.5596, "perfect_crystal's_ballistic_conductance_per_fOhm_m2": 1.01, "percent_of_channels_reflected": 44.4, "program's_estimate_of_the_k_sum's_error_in_the_conductance_percent": 1.0}, "LAK": {"specific_resistance_fOhm_m2": 0.857, "conductance_per_fOhm_m2": 0.5377, "perfect_crystal's_ballistic_conductance_per_fOhm_m2": 0.997, "percent_of_channels_reflected": 46.1, "program's_estimate_of_the_k_sum's_error_in_the_conductance_percent": 0.9}}, "clean_boundary's_specific_resistance_fOhm_m2": {"r²SCAN": 0.575, "PBEsol": 0.556, "LAK": 0.595}, "added_resistance_fOhm_m2": {"r²SCAN": 0.248, "PBEsol": 0.237, "LAK": 0.263}, "added_as_percent_of_the_clean": {"r²SCAN": 43, "PBEsol": 43, "LAK": 44}, "agreement": "All 3 methods with a value have it raise the resistance, by 43% to 44%.", "in_r²SCAN": {"guest's_neighbours_within_1.25_times_its_shortest_bonds_A": {"Ni": [2.24, 2.24, 2.3, 2.3], "Al": [2.45, 2.59]}, "widening_over_the_clean_boundary_A": -0.03, "grains'_slide_from_the_start_A": 0.12, "largest_change_in_a_distance_under_3.5_A_from_the_start_A": 0.06, "guest's_Bader_charge_e": "left out, as the program doubted its basins"}, "notes_on_the_results": {"doubts": ["In r²SCAN and PBEsol and LAK this cell or the clean one lacks the second, refined self-consistent run, so their difference is less sure."]}}, {"guests_per_nm2": 3.86, "guests'_spacing_along_their_rows_and_between_those_A": [2.9, 9.0], "doubts": ["Some of these results are doubtful; see the notes after them."], "results": {"r²SCAN": {"specific_resistance_fOhm_m2": 1.55, "conductance_per_fOhm_m2": 0.3915, "perfect_crystal's_ballistic_conductance_per_fOhm_m2": 1.0, "percent_of_channels_reflected": 60.8, "program's_estimate_of_the_k_sum's_error_in_the_conductance_percent": 0.8}, "PBEsol": {"specific_resistance_fOhm_m2": 1.46, "conductance_per_fOhm_m2": 0.4067, "perfect_crystal's_ballistic_conductance_per_fOhm_m2": 1.01, "percent_of_channels_reflected": 59.6, "program's_estimate_of_the_k_sum's_error_in_the_conductance_percent": 0.8}, "LAK": {"specific_resistance_fOhm_m2": 1.64, "conductance_per_fOhm_m2": 0.3788, "perfect_crystal's_ballistic_conductance_per_fOhm_m2": 0.997, "percent_of_channels_reflected": 62.0, "program's_estimate_of_the_k_sum's_error_in_the_conductance_percent": 0.8}}, "clean_boundary's_specific_resistance_fOhm_m2": {"r²SCAN": 0.575, "PBEsol": 0.556, "LAK": 0.595}, "added_resistance_fOhm_m2": {"r²SCAN": 0.979, "PBEsol": 0.908, "LAK": 1.04}, "added_as_percent_of_the_clean": {"r²SCAN": 170, "PBEsol": 163, "LAK": 175}, "agreement": "All 3 methods with a value have it raise the resistance, by 163% to 175%.", "in_r²SCAN": {"guest's_neighbours_within_1.25_times_its_shortest_bonds_A": {"Ni": [2.28, 2.28, 2.29, 2.29], "Al": [2.47, 2.57, 2.78]}, "widening_over_the_clean_boundary_A": -0.06, "grains'_slide_from_the_start_A": 0.54, "largest_change_in_a_distance_under_3.5_A_from_the_start_A": 0.4, "guest's_Bader_charge_e": -1.07}, "notes_on_the_results": {"doubts": ["From its start at the searched site the grains slid by 0.5 Å, and neighbours' distances changed by up to 0.4 Å. So the boundary has changed its form, and the added resistance includes that.", "In r²SCAN and PBEsol and LAK this cell or the clean one lacks the second, refined self-consistent run, so their difference is less sure."]}}], "the_boundary": {"about": "In r²SCAN, for the clean boundary in the periodic bicrystal. A bond joins unlike atoms within 3.1 Å. An atom is disturbed if its neighbours lie, as a root mean square, over a tenth of the shortest bond from their places in either grain.", "lattice_constants_A": [2.864, 2.864, 2.864], "energy_J_m2": 1.22, "excess_volume_A3_per_A2": 0.39, "repeat's_area_A2": 25.9, "the_boundary's_plane_is": "a mirror", "disturbed_atoms_per_nm2": 38.6, "net_bonds_missing_per_nm2": 15.4, "shortest_distances_A": {"bicrystal": {"Al–Al": 2.55, "Al–Ni": 2.41, "Ni–Ni": 2.36}, "bulk": {"Al–Al": 2.86, "Al–Ni": 2.48, "Ni–Ni": 2.86}}}, "structure_at_3.86_guests_per_nm2": {"guest's_place_among_the_atoms_between_counted_from_0": 18, "repeat_in_the_plane_A": [[2.8638, 0.0, 0.0], [0.0, 9.056, 0.0]], "lower_crystal": {"fills_the_heights_below_A": 3.368, "vectors_A": [[2.8638, 0.0, 0.0], [0.0, 9.056, 0.0], [0.0, -2.7168, 0.9056]], "atoms_A": [["Ni", 0.001, 5.396, 4.726], ["Al", 1.433, 4.49, 6.537]]}, "atoms_between_A": [["Al", 1.433, 3.58, 3.831], ["Ni", 0.001, 8.114, 3.803], ["Al", 1.433, 0.871, 4.728], ["Ni", 0.001, 5.4, 4.721], ["Al", 1.433, 7.22, 5.621], ["Ni", 0.001, 2.662, 5.659], ["Al", 1.433, 4.491, 6.523], ["Ni", 0.001, 9.028, 6.532], ["Ni", 0.001, 6.352, 7.435], ["Al", 1.433, 1.754, 7.488], ["Ni", 0.001, 3.575, 8.356], ["Al", 1.433, 8.15, 8.36], ["Al", 1.433, 5.379, 9.136], ["Ni", 0.001, 0.837, 9.383], ["Al", 1.433, 2.685, 10.16], ["Ni", 0.001, 7.258, 10.168], ["Ni", 0.001, 4.473, 11.071], ["Al", 1.433, 0.036, 11.277], ["S", 1.433, 6.172, 11.584], ["Ni", 0.001, 1.963, 11.969], ["Al", 1.433, 3.831, 13.085], ["Ni", 0.001, 8.893, 13.314], ["Al", 1.433, 6.899, 13.941], ["Ni", 0.001, 2.29, 14.337], ["Ni", 0.001, 5.001, 14.887], ["Al", 1.433, 0.508, 15.115], ["Ni", 0.001, 7.684, 15.817], ["Al", 1.433, 3.27, 15.98], ["Al", 1.433, 5.925, 16.75], ["Ni", 0.001, 1.453, 16.89], ["Al", 1.433, 8.63, 17.697], ["Ni", 0.001, 4.172, 17.751], ["Ni", 0.001, 6.828, 18.581], ["Al", 1.433, 2.343, 18.674], ["Ni", 0.001, 0.497, 19.5], ["Al", 1.433, 5.051, 19.555], ["Al", 1.433, 7.744, 20.422], ["Ni", 0.001, 3.235, 20.477], ["Al", 1.433, 1.398, 21.343], ["Ni", 0.001, 5.939, 21.374], ["Al", 1.433, 4.126, 22.269], ["Ni", 0.001, 8.643, 22.253]], "upper_crystal": {"fills_the_heights_above_A": 22.712, "vectors_A": [[-2.8638, 0.0, 0.0], [0.0, -9.056, 0.0], [0.0, 2.7168, 0.9056]], "atoms_A": [["Ni", 2.865, 4.124, 17.731], ["Al", 1.433, 5.03, 19.543]]}}, "run_times": ["r²SCAN relaxation between two leads, in our DFT code (74 atoms): 13 s on one H200.", "r²SCAN relaxation of a bicrystal and its third vector, in our DFT code (168 atoms): 552 s on 32 vCPUs (Intel Xeon).", "r²SCAN relaxation of a bicrystal and its third vector, in our DFT code (168 atoms): 9 s on one H200.", "r²SCAN relaxation between two leads, in our DFT code, 2 runs (74 to 222 atoms): 45 to 449 s each on 32 vCPUs (AMD EPYC, Intel Xeon).", "r²SCAN transmission in our DFT code (330 atoms): 319 s on one H100.", "PBEsol transmission in our DFT code (330 atoms): 321 s on one H100.", "LAK transmission in our DFT code (330 atoms): 409 s on one H100.", "r²SCAN transmission in our DFT code, 2 runs (110 atoms): 701 to 731 s each on 32 vCPUs (AMD EPYC, Intel Xeon).", "PBEsol transmission in our DFT code, 2 runs (110 atoms): 462 to 634 s each on 32 vCPUs (AMD EPYC, Intel Xeon).", "LAK transmission in our DFT code, 2 runs (110 atoms): 536 to 713 s each on 32 vCPUs (AMD EPYC).", "r²SCAN relaxation of a bicrystal and its third vector, in our DFT code, 2 runs (56 atoms): 21 to 69 s each on 16 vCPUs (AMD EPYC)."]}